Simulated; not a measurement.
{"step": "NbF4* → NbF3* + F*", "face": "NbSi₂(10-12)", "about": "Part of a network of reactions for the thermal atomic layer deposition of NbSi2 on itself. The slab was cut from the crystal at rev-vdW-DF2's lattice (a = 4.810, c = 6.607 Å), and is 7.6 Å thick, with its lowest 52% of atoms held and Si outermost. In rev-vdW-DF2 it had the lowest surface energy, by only 1 to 3%, of 24 endings of 6 low-index faces that aren't polar, each in its smallest cell, at chemical potentials midway between those of the film's equilibria with its two neighbouring solids. In rev-vdW-DF2's tests of this slab with Cl, CO and an adatom, a finer k-mesh than the energies' moved an energy of adsorption by up to 0.006 eV (0.5%), a wider cell (where the site was the same) by 0.01 eV (1.0%), and more held layers by 0.03 eV (2.5%), where the percentages are of those energies' mean size.", "method": "Plane-wave PAW DFT in our DFT code. rev-vdW-DF2 made the structures and vibrations, from starts that learned potentials proposed, and r²SCAN+rVV10, optB88-vdW and RPBE are single points on those structures. optB88-vdW is close kin to rev-vdW-DF2, so their agreement shows little, and RPBE has no dispersion, so it binds large fragments too weakly. A star marks what is adsorbed. Each fragment is alone in its cell on a clean face, where a film that grows is crowded and rough. Energies are electronic, with no zero-point energy unless they say so. The slab is Nb27Si60, with its lowest 45 atoms held, in a cell of 1.53 nm² by 22.5 Å, with a dipole correction. Its k-mesh is 2×2 shifted for structures and 3×3 shifted for energies, which are extrapolated from a Gaussian smearing of 0.2 eV. Each energy had a search for lower electronic states. rev-vdW-DF2's also tested for a magnet, and the other methods have spin only where it found one. Wavenumbers are with the slab held still, so by the reduced mass the stretch of a bond to one of its atoms is too low, by up to about half where that atom is much the lighter. Reactants and products are each at their lowest found, and apart, from runs that aren't among those timed here. Atoms count as bonded within 1.22 times the sum of their covalent radii plus 0.1 Å, and hollows of different stacking aren't told apart.", "search": "The learned potential PET-MAD began 18 scans and 40 guesses with the bonds half made, and refined the lowest, which it also tried at 24 other places. Another learned potential climbed from 32 copies of the lowest tops. A second search began from a low pose of NbF4* that DFT had relaxed. DFT tried 7 of the lowest paths, and a lower one may exist. Moves between sites and conformers are taken to be faster than the step. One calculator jumped between all these structures, which is the likely cause of any warning on its trajectory's energy.", "known_errors": ["Against 15 barriers of small molecules on Ru, Rh, Ir and NiAl, derived from measurements (three are those of functionals that match molecular beams, one of them RPBE), the mean absolute error was 0.41 eV (46% of the mean size) in rev-vdW-DF2, 0.50 (55%) in r²SCAN+rVV10, 0.35 (39%) in optB88-vdW and 0.16 (18%) in RPBE. On average rev-vdW-DF2 put the 7 from the gas 0.56 eV (77%) too low, the 5 splittings on the surface 0.29 eV (31%) too low and the 3 recombinations 0.28 eV (22%) too high. In rev-vdW-DF2, 29 differences between them of over 0.2 eV (0.87 on average) were 58% off, and 86% had the right sign. So rev-vdW-DF2 missed our pass mark (0.2 eV and 25%, with differences under 50% off and 85% right in sign). RPBE met it. Trends between faces are barely tested. No measured case had a halogen, a precursor or a large ligand, or was on Mo or a silicide.", "In all 26 whole reactions that were checked against tabulated enthalpies (of metal halides, carbonyls and RuO₄), all four methods put the way from the gaseous precursor to the film too far uphill, by a mean 1.6 to 1.9 eV a molecule (47% to 57% of the mean size). Their spread doesn't show this error, and how it's shared among the steps is unknown.", "A random 162 steps were searched again on PET-MAD alone, about three times as hard and from another seed. In rev-vdW-DF2 its top was over 0.1 eV lower (about 14% of a typical barrier) in 24, and that much higher in 11. Only 10 of the lower ones were converged saddles that lead to the products, and those were at most 0.5 eV lower.", "As a test of the program alone, VASP made r²SCAN+rVV10 single points on the same structures for 1099 steps of smaller fragments without spin. Its barriers differed from our DFT code's by a mean 0.004 eV (0.6% of their mean size), and by at most 0.03."], "outcome": "The top is a saddle that was converged on DFT's forces, with a negative curvature along its mode. DFT relaxations from its two sides gave the structures before and after it. Those could stop at 0.05 eV/Å, so either may be a shelf and no true minimum.", "top_above_the_reactants_eV": {"rev-vdW-DF2": 0.47, "r²SCAN+rVV10": 0.18, "optB88-vdW": 0.45, "RPBE": 0.63, "range": "0.45 eV, 104% of their mean size (0.29 eV without RPBE)"}, "reaction_energy_eV": {"rev-vdW-DF2": -0.24, "r²SCAN+rVV10": -0.5, "optB88-vdW": -0.2, "RPBE": 0.03, "range": "0.53 eV, 219% of their mean size (0.30 eV without RPBE)", "signs": "too near zero to tell"}, "rates": {"about": "By transition-state theory, at kT/h over the highest in free energy of the top and the two sides, with no tunnelling, diffusion or count of equivalent paths. Where two fragments meet, a constant is per site, and is to be multiplied by both coverages. The adsorbate's atoms vibrate harmonically on a rigid slab, with imaginary modes and those under 50 cm⁻¹ raised to that, which understates the entropy of what is loosely bound.", "°C": [200, 300, 400], "forward": {"rev-vdW-DF2_zero_point_change_to_the_top_eV": -0.02, "rev-vdW-DF2_prefactor_over_the_top_at_300_°C_per_s": "1.6e+12", "log10_rate_constant_per_s": {"rev-vdW-DF2": [7.4, 8.2, 8.8], "r²SCAN+rVV10": [10.5, 10.8, 11.0], "optB88-vdW": [7.6, 8.4, 9.0], "RPBE": [5.6, 6.8, 7.6], "range": [4.9, 4.0, 3.4], "range_without_RPBE": [3.1, 2.6, 2.2]}}, "backward": {"rev-vdW-DF2_zero_point_change_to_the_top_eV": -0.01, "rev-vdW-DF2_prefactor_over_the_top_at_300_°C_per_s": "7.3e+12", "log10_rate_constant_per_s": {"rev-vdW-DF2": [5.3, 6.6, 7.6], "r²SCAN+rVV10": [5.6, 6.9, 7.8], "optB88-vdW": [6.0, 7.2, 8.0], "RPBE": [6.5, 7.6, 8.4], "range": [1.2, 1.0, 0.8], "range_without_RPBE": [0.7, 0.6, 0.4]}}}, "in_rev-vdW-DF2": {"apart": {"NbF4*": "Nb to 1 Nb and 2 Si; F to 1 Si", "NbF3*": "Nb to 2 Nb and 4 Si; F to 1 Nb (×2)", "F*": "F to 1 Nb and 1 Si"}, "along_the_path": {"before": {"eV_against_the_top_on_the_structures_mesh": -0.29, "parting_Nb1–F5_Å": 2.2, "bonded": "Nb to 2 Nb and 3 Si; F to 1 Nb (×2)"}, "top": {"eV_against_the_top_on_the_structures_mesh": 0.0, "parting_Nb1–F5_Å": 3.55, "bonded": "Nb to 2 Nb and 3 Si; F to 1 Nb (×2)"}, "after": {"eV_against_the_top_on_the_structures_mesh": -0.66, "parting_Nb1–F5_Å": 4.42, "bonded": "Nb to 2 Nb and 3 Si; F to 1 Nb; F to 1 Nb and 1 Si"}}, "at_the_top": {"bonds_to_the_slab_Å": {"Nb1–Si(s)": [2.5, 2.63, 2.82], "Nb1–Nb(s)": [3.03, 3.52], "F2–Nb(s)": [2.12], "F5–Nb(s)": [2.0]}, "own_bonds_Å": {"Nb1–F2": 2.08, "Nb1–F3": 1.89, "Nb1–F4": 1.9}, "bader_charge_e": -0.82, "bader_charges_e": {"Nb1": 1.86, "F2": -0.71, "F3": -0.62, "F4": -0.66, "F5": -0.69}, "work_function_eV": {"clean": 4.98, "with_it": 5.38}, "d_band_centre_of_the_bonded_atoms_when_clean_eV": 0.64, "largest_move_of_a_slab_atom_Å": 1.4, "wavenumbers_cm-1": "106i 70 86 110 124 125 139 188 203 240 351 437 456 592 629", "structure_Å": "Nb1 0.00 0.00 1.26; F2 1.32 1.60 1.19; F3 -0.25 0.59 3.04; F4 -0.24 -1.85 1.63; F5 -3.16 -1.61 1.29; Si(s) -0.29 -0.36 -1.52; Nb(s) 0.61 2.22 -0.71; Nb(s) -2.64 -1.38 -0.62; Si(s) 1.87 -0.69 -0.46; Si(s) -1.84 1.14 0.03"}}, "doubts": ["Some of these results are doubtful; see the notes after them."], "notes_on_the_results": {"doubts": ["NbF3* moves distant atoms of the slab by up to 0.97 Å, so its energy may include a change of the face itself.", "The top moves distant atoms of the slab by up to 0.96 Å, so its energy may include a change of the face itself."]}, "run_times": ["a search for a fragment's poses with the learned potential PET-MAD (92 atoms): 255 s on 16 vCPUs (AMD EPYC).", "a search for a step's saddles with the learned potential PET-MAD, 2 runs (92 atoms): 531 to 795 s each on 16 vCPUs (AMD EPYC, Intel Xeon).", "rev-vdW-DF2 search for a saddle and its ends in our DFT code, with the learned potential PET-MAD choosing the steps, 3 runs (92 atoms): 260 to 1,256 s each on 16 vCPUs (AMD EPYC, Intel Xeon).", "rev-vdW-DF2 relaxation of a slab in our DFT code (87 atoms): 33 s on 16 vCPUs (AMD EPYC).", "rev-vdW-DF2 single point on a slab in our DFT code, with a search for lower electronic states, 3 runs (87 to 92 atoms): 16 to 387 s each on 16 vCPUs (AMD EPYC, Intel Xeon).", "r²SCAN+rVV10 single point on a slab in our DFT code, with a search for lower electronic states, 2 runs (87 to 92 atoms): 126 to 136 s each on 16 vCPUs (AMD EPYC).", "optB88-vdW single point on a slab in our DFT code, with a search for lower electronic states, 2 runs (87 to 92 atoms): 36 to 86 s each on 16 vCPUs (AMD EPYC, Intel Xeon).", "RPBE single point on a slab in our DFT code, with a search for lower electronic states, 2 runs (87 to 92 atoms): 31 to 77 s each on 16 vCPUs (AMD EPYC, Intel Xeon).", "searches for saddles and their ends with a learned potential, and not DFT (92 atoms): 26 s on one shared H100.", "rev-vdW-DF2 force constants of an adsorbate by finite differences in our DFT code (92 atoms): 637 s on 16 vCPUs (Intel Xeon)."]}